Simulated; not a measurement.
{"series": "Guests put into the same voids of amorphous Ti₃₈B₂₅N₃₇, in which only the guest changes", "guest": "Re", "host": "amorphous Ti₃₈B₂₅N₃₇", "what": "One extra Re atom, put in turn into each cell's roomiest void and the roomiest that lies 4.5 Å or more from that, and the lowest way that was found out of the place in which it comes to rest. That can be the site of a host atom, which it has pushed away. These are single hops, often uphill or with neighbours moving too, and not a path across the film.", "method": "Plane-wave PAW DFT in our DFT code, in neutral cells at the host's own lattice, with a Gaussian smearing of 0.1 eV and no vibrational terms. r²SCAN relaxed the atoms to about 0.025 eV/Å, and ran climbing-image elastic bands to 0.06, at the one k-point (¼, ¼, ¼) and without the program's default test that a top has only one unstable direction. Its energies are single points with a search for lower electronic states, on a shifted 2×2×2 mesh, with a smooth cutoff centred on 510 eV, and are extrapolated to no smearing. PBEsol and RPBE have the same structures, scaled to the host's volume in that functional, with no relaxation or search of their own, so a very low barrier can come out negative. They start from r²SCAN's state, or for a foreign guest from V to Ni afresh, with a moment on it.", "search": "The learned potential PET-MAD-S 1.6 let the guest fall, up to six times, to any lower state that it found within 2 Å or behind a barrier under 0.3 eV. It then pulled it in up to 16 directions until it rested in a well 2 Å or more away, and relaxed up to six of those paths. r²SCAN ran up to four of the lowest. From r²SCAN's start, another learned potential then made bands to up to 32 points around the guest, and r²SCAN ran up to three of the lowest. Where r²SCAN met a lower start, both searches proposed again from there, for up to six rounds in all. r²SCAN's lowest band from the last start that moves the guest 1.8 Å or more is given, with any that ends in a well preferred. In 2 of the voids a like guest's result pointed to a much lower path or site, so its path, or its whole structure with this guest in its place, was tried too, with more rounds from any lower start. ", "definitions": "The solution energy is the cell's with the guest, less the host's and that of an atom of the guest's element. Where the host relaxed to a lower state once the guest was taken out, that state is the reference (host_settled_by_eV). The barrier is the path's top over its start, and the top over the element is the sum of those two. Any settling of the glass along the path counts in its top and end. An element's reference is its crystal, relaxed in each functional: hexagonal close-packed Re. A rate is (kT/h) exp(−barrier/kT), with that prefactor assumed, for a guest that is already at the start. It ignores the hop back, and so is no rate of diffusion. Neighbours lie within 0.45 Å of the sum of the two covalent radii. Charges and volumes are Bader's, and are null where the program warned of unstable basins at or beside the guest, and for Be, whose charges proved erratic. Moments are Hirshfeld's, and in a host that is otherwise no magnet a small one on the cell alone may be an artefact. atoms_near lists those within 3.6 Å of the guest, by their x, y and z from it in Å. band is at the one k-point, and gives each image's distance of the guest from its start in Å, and its energy in eV. Of the other bands, an unfinished one was usually stopped as too high, so its top is no saddle, and one to no well ends under 0.05 eV below its top. band's_warnings are the program's own codes. estimated_change_at_a_relaxed_volume_eV comes from the pressures and the bulk modulus, and isn't included in any value.", "lab_check": "This missed its check. It rests on three loose measurements of Cu's activation energy, with a mark of 25% on average. The last probably includes the energy of solution, and our mean top over the element is 58% under it. We found no value that we could use for amorphous Ta–N, Ta–Si–N, Ti–Si–N, W–N or a carbide. In 32 scored cases in metallic glasses the same barrier was on average 53% off, and too low in all. So these single hops' barriers and rates shouldn't be taken for those of long-range diffusion. No solution energy was checked.", "known_errors": "Sites differ, so in nitrides and carbides a case's mean solution energy has a standard error of about 0.24 eV (34% of its typical size), and its mean barrier one of 0.23 eV (18%). In other hosts those are 0.16 eV (26%) and 0.18 eV (16%). A missed path leaves a barrier too high, and a missed site leaves a solution energy too high and usually its barrier too low. A settling of the glass that no run exposed counts as binding, and leaves a solution energy too low. The later rounds of the search lowered the first round's top by over 0.1 eV in 161 of 791 voids. In 5% of hops the motion across the top is chiefly the host's, so the barrier of the guest's own step may differ. In 15 cases, a search twice as hard from another seed moved 90 solution energies by a mean of 0.24 eV (31% of their mean size): 22 down and 14 up by over 0.1 eV, and at worst by 2.0. It moved 88 barriers by a mean of 0.29 eV (22% of their mean size): 22 down and 24 up by over 0.1 eV, and at worst by 2.5. It moved those 15 cases' mean barriers by a mean of 0.16 eV (12% of their mean size). Going from the one k-point to the mesh moved 1309 barriers of voids and vacancies by a mean of 0.05 eV (5% of their mean size), and a 3×3×3 mesh then moved 16 voids' barriers by a mean of 0.02 eV (1% of their mean size). VASP's r²SCAN, on the same structures, differed from 23 barriers by a mean of 0.005 eV (0.5% of their mean size). The test of a top's order left 13 voids' barriers unchanged, 12 of them in metallic glasses. Three more, in trial cells of nitrides, gave no comparison, as the repeat found a lower start. No larger cell was tried.", "the_host": {"cells": "3 periodic cells with no surface, chosen from four or five for a low energy and no strong Bragg peak, though so small a cell can be partly ordered or demixed. Learned potentials quenched them from the melt (NEP89, under 1 GPa, at about 7 and 8 K/ps; PET-MAD-S 1.6 at about 300 K/ps), with springs to keep hot anions from pairing. The learned PET-MAD-S 1.6 annealed each briefly and kept whichever of 400 or more local disturbances, swaps of unlike atoms among them, lowered it, and r²SCAN relaxed it to about zero stress. Such a glass can still settle further, and a deposited film can be more porous, less pure or crystalline.", "atoms_in_a_cell": {"B": 30, "N": 45, "Ti": 45}, "in_r²SCAN_without_spin": {"density_g_cm3": 4.27, "one_cell's_rough_bulk_modulus_GPa": 180, "states_at_the_Fermi_level_per_eV_and_atom": 0.31, "mean_Bader_charges_e": {"B": 0.27, "N": -1.88, "Ti": 1.7}}}, "over_the_voids": {"solution_energy_eV": {"count": 6, "mean": {"r²SCAN": 0.84, "PBEsol": 0.41, "RPBE": 0.95}, "r²SCAN's_range": [-0.32], "r²SCAN's_standard_error": 0.29, "methods'_agreement_beyond_0.05_eV": {"on_each_member's_sign": {"agree": 6, "disagree": 0}, "on_each_pair's_order": {"agree": 13, "disagree": 2}}}, "barrier_eV": {"count": 6, "mean": {"r²SCAN": 1.88, "PBEsol": 1.85, "RPBE": 1.71}, "r²SCAN's_range": [2.92], "r²SCAN's_standard_error": 0.27, "methods'_agreement_beyond_0.05_eV": {"on_each_member's_sign": {"agree": 6, "disagree": 0}, "on_each_pair's_order": {"agree": 12, "disagree": 2, "too_close_to_tell": 1}}}, "top_over_the_element_eV": {"count": 6, "mean": {"r²SCAN": 2.73, "PBEsol": 2.26, "RPBE": 2.67}, "r²SCAN's_range": [2.25, 3.33], "r²SCAN's_standard_error": 0.17, "methods'_agreement_beyond_0.05_eV": {"on_each_member's_sign": {"agree": 6, "disagree": 0}, "on_each_pair's_order": {"agree": 14, "disagree": 0, "too_close_to_tell": 1}}}}, "voids": [{"cell": 1, "solution_energy_eV": {"r²SCAN": 1.19, "PBEsol": 0.62, "RPBE": 1.3}, "barrier_eV": {"r²SCAN": 1.68, "PBEsol": 1.8, "RPBE": 1.4}, "top_over_the_element_eV": {"r²SCAN": 2.87, "PBEsol": 2.42, "RPBE": 2.7}, "end_over_start_eV": {"r²SCAN": -0.2, "PBEsol": 0.39, "RPBE": -0.27}, "log10_of_the_hop's_rate_per_s": {"100 °C": {"r²SCAN": -9.7, "PBEsol": -11.4, "RPBE": -6.0, "spread": 5.4}, "400 °C": {"r²SCAN": 0.6, "PBEsol": -0.3, "RPBE": 2.7, "spread": 3.0}}, "in_r²SCAN": {"start's_distance_from_the_void_Å": 1.0, "at_the_start": {"neighbours": {"B": {"count": 2, "shortest_Å": 2.21, "mean_Å": 2.28}, "N": {"count": 4, "shortest_Å": 2.08, "mean_Å": 2.15}, "Ti": {"count": 8, "shortest_Å": 2.54, "mean_Å": 2.95}}, "charge_e": 0.56, "volume_Å³": 16.6, "moment_μB": 0.0, "atoms_near": "N -0.89 -1.84 -0.35; N 1.25 1.75 -0.07; N -1.87 0.83 -0.72; N 1.71 -1.32 0.41; B -0.92 -1.67 1.12; B -1.00 -0.09 2.13; Ti -0.52 2.18 -1.20; Ti 2.58 0.44 0.43; Ti -2.68 -0.47 0.44; Ti 1.10 -1.11 2.31; Ti 0.62 2.00 1.95; Ti 0.63 -3.17 0.40; N 2.07 0.61 2.46; Ti -0.41 -2.42 -2.22; Ti 0.09 0.18 -3.43; B 1.55 3.06 -0.66; N 1.25 -1.42 -2.96; N -1.54 -1.05 -3.03"}, "host_atoms_displaced_over_1_Å_at_the_start": {}, "rise_in_the_cell's_pressure_on_insertion_GPa": 0.33, "estimated_change_at_a_relaxed_volume_eV": {"solution_energy": 0.0, "barrier": -0.06}, "at_the_top": {"neighbours": {"B": {"count": 3, "shortest_Å": 2.11, "mean_Å": 2.25}, "N": {"count": 2, "shortest_Å": 2.02, "mean_Å": 2.09}, "Ti": {"count": 5, "shortest_Å": 2.45, "mean_Å": 2.66}}, "charge_e": 0.03, "volume_Å³": 17.6, "moment_μB": 0.0}, "moving_most_across_the_top": "the guest", "at_the_end": {"neighbours": {"B": {"count": 3, "shortest_Å": 2.16, "mean_Å": 2.22}, "N": {"count": 2, "shortest_Å": 2.07, "mean_Å": 2.08}, "Ti": {"count": 8, "shortest_Å": 2.53, "mean_Å": 2.9}}, "charge_e": -0.28, "volume_Å³": 18.4, "moment_μB": 0.0, "cell's_moment_μB": 0.3}, "jump_Å": 2.64, "neighbours_left_behind": 9, "other_atoms_that_moved_over_1_Å": [], "band": [[0.0, 0.0], [0.6, 1.49], [1.1, 1.68], [1.5, 1.2], [1.8, 1.44], [2.3, 0.54], [2.6, -0.18]], "other_bands'_tops_eV": ["1.68", "1.68", "2.43 (unfinished)", "2.46 (unfinished)"], "moved_with_spin": false, "rise_in_the_cell's_pressure_from_start_to_top_GPa": 1.36}}, {"cell": 1, "solution_energy_eV": {"r²SCAN": 0.59, "PBEsol": 0.3, "RPBE": 0.75}, "barrier_eV": {"r²SCAN": 1.66, "PBEsol": 1.01, "RPBE": 1.38}, "top_over_the_element_eV": {"r²SCAN": 2.25, "PBEsol": 1.31, "RPBE": 2.13}, "end_over_start_eV": {"r²SCAN": 0.05, "PBEsol": -0.56, "RPBE": -0.2}, "log10_of_the_hop's_rate_per_s": {"100 °C": {"r²SCAN": -9.5, "PBEsol": -0.8, "RPBE": -5.8, "spread": 8.7}, "400 °C": {"r²SCAN": 0.7, "PBEsol": 5.6, "RPBE": 2.8, "spread": 4.9}}, "in_r²SCAN": {"start's_distance_from_the_void_Å": 0.4, "at_the_start": {"neighbours": {"B": {"count": 3, "shortest_Å": 2.2, "mean_Å": 2.26}, "N": {"count": 2, "shortest_Å": 2.06, "mean_Å": 2.21}, "Ti": {"count": 8, "shortest_Å": 2.63, "mean_Å": 2.92}}, "charge_e": -0.01, "volume_Å³": 18.7, "moment_μB": 0.0, "atoms_near": "N 0.52 0.22 1.98; B 0.52 -0.11 -2.14; B 1.45 1.19 -1.25; B 0.72 -1.73 -1.40; N -2.07 -1.10 0.33; Ti -1.52 -1.43 -1.61; Ti -0.79 1.90 -1.65; N 1.80 -2.00 -0.42; Ti 1.81 -1.39 1.55; Ti -0.66 1.93 1.92; Ti 2.16 1.41 1.21; Ti -1.01 -1.12 2.62; Ti -0.05 -3.30 0.25; B -0.92 0.08 -3.18; N 0.18 -2.56 2.12; Ti 3.21 -0.42 -0.82; B 0.59 -1.63 -3.09; N 1.04 3.08 1.47; B -3.19 -1.00 1.24"}, "host_atoms_displaced_over_1_Å_at_the_start": {}, "rise_in_the_cell's_pressure_on_insertion_GPa": 0.43, "estimated_change_at_a_relaxed_volume_eV": {"solution_energy": 0.0, "barrier": 0.0}, "at_the_top": {"neighbours": {"B": {"count": 2, "shortest_Å": 2.33, "mean_Å": 2.43}, "N": {"count": 3, "shortest_Å": 2.07, "mean_Å": 2.3}, "Ti": {"count": 7, "shortest_Å": 2.51, "mean_Å": 2.96}}, "charge_e": 0.02, "volume_Å³": 20.8, "moment_μB": 0.4, "cell's_moment_μB": 0.3, "moment's_size_in_each_method_μB": {"r²SCAN": 0.4, "PBEsol": 0.0, "RPBE": 0.0}, "atoms_near": "N -1.52 -0.21 -1.39; N 1.65 0.77 1.17; B -1.28 0.58 1.85; Ti 0.50 -0.68 2.36; B -2.40 0.59 -0.53; N 1.14 -2.09 1.17; Ti 0.32 2.40 1.25; Ti -0.31 -0.86 -2.76; Ti 1.11 -2.67 -0.77; Ti 2.90 -0.71 0.60; Ti -1.68 -2.52 -0.81; N -2.43 2.07 -0.55; N -1.54 2.02 2.09; B 1.98 -1.09 -2.42; N 2.81 -1.26 -1.25; Ti -2.75 -1.31 1.51; B -1.38 3.05 -0.96; B 1.61 0.55 -3.05"}, "moving_most_across_the_top": "the guest", "at_the_end": {"neighbours": {"B": {"count": 2, "shortest_Å": 2.29, "mean_Å": 2.33}, "N": {"count": 2, "shortest_Å": 2.05, "mean_Å": 2.07}, "Ti": {"count": 8, "shortest_Å": 2.5, "mean_Å": 2.92}}, "charge_e": -0.18, "volume_Å³": 20.0, "moment_μB": 0.0}, "jump_Å": 2.52, "neighbours_left_behind": 7, "other_atoms_that_moved_over_1_Å": ["N 1.5", "N 1.2", "Ti 1.1", "B 1.1", "N 1.1", "N 1.1"], "band": [[0.0, 0.0], [0.1, 0.31], [0.1, 0.69], [0.1, 0.6], [0.1, 0.69], [0.1, 1.06], [0.2, 0.41], [0.8, 1.3], [1.7, 1.79], [2.1, 0.7], [2.5, 0.12]], "other_bands'_tops_eV": ["1.82", "2.16", "2.34 (unfinished)", "2.42 (unfinished)"], "moved_with_spin": false, "rise_in_the_cell's_pressure_from_start_to_top_GPa": -0.77}}, {"cell": 2, "doubts": ["Some of these results are doubtful; see the notes after them."], "solution_energy_eV": {"PBEsol": 1.49, "RPBE": 2.05}, "barrier_eV": {"PBEsol": 1.1, "RPBE": 1.12}, "top_over_the_element_eV": {"PBEsol": 2.59, "RPBE": 3.18}, "end_over_start_eV": {"PBEsol": 0.75, "RPBE": 0.56}, "log10_of_the_hop's_rate_per_s": {"100 °C": {"r²SCAN": -2.8, "PBEsol": -1.9, "RPBE": -2.3, "spread": 0.9}, "400 °C": {"r²SCAN": 4.5, "PBEsol": 4.9, "RPBE": 4.7, "spread": 0.4}}, "in_r²SCAN": {"start's_distance_from_the_void_Å": 1.0, "at_the_start": {"neighbours": {"B": {"count": 2, "shortest_Å": 2.18, "mean_Å": 2.29}, "N": {"count": 1, "shortest_Å": 2.08, "mean_Å": 2.08}, "Ti": {"count": 8, "shortest_Å": 2.46, "mean_Å": 2.86}}, "charge_e": -0.85, "volume_Å³": 21.6, "moment_μB": 0.0, "atoms_near": "N 0.25 0.73 -1.93; B -0.12 -0.23 2.16; B -0.04 -0.69 -2.29; Ti -2.13 -0.82 -0.94; Ti -1.97 1.19 1.03; Ti 0.45 -2.22 1.23; Ti 0.26 2.49 -0.98; Ti 1.07 2.03 1.63; Ti 2.35 -1.43 -1.17; N -1.26 -2.72 0.02; N -0.08 0.99 2.91; N -1.04 3.03 0.72; N 1.05 -1.61 -2.69; N 2.07 2.60 -0.04; Ti -2.24 -1.80 1.76; Ti -0.10 -3.01 -1.66; N 1.74 -3.06 0.00; N -3.37 0.98 -0.52; N 3.14 0.28 -1.73"}, "host_atoms_displaced_over_1_Å_at_the_start": {"N": 2}, "rise_in_the_cell's_pressure_on_insertion_GPa": 0.95, "estimated_change_at_a_relaxed_volume_eV": {"solution_energy": -0.02, "barrier": 0.01}, "at_the_top": {"neighbours": {"B": {"count": 1, "shortest_Å": 2.24, "mean_Å": 2.24}, "N": {"count": 3, "shortest_Å": 2.18, "mean_Å": 2.26}, "Ti": {"count": 8, "shortest_Å": 2.47, "mean_Å": 2.92}}, "charge_e": -0.3, "volume_Å³": 20.7, "moment_μB": 0.0, "atoms_near": "N -1.33 0.18 -1.72; B -1.10 -0.39 1.91; N 0.51 2.24 0.13; N 1.79 0.05 -1.46; Ti 1.14 -1.91 -1.07; Ti 0.18 1.67 1.99; Ti -1.22 2.16 -0.89; Ti -0.78 -2.47 1.15; Ti 2.40 1.74 0.16; B -1.31 -1.11 -2.54; Ti 0.50 0.41 -3.08; N -1.43 0.74 2.75; Ti -2.96 -0.92 -0.81; N -0.10 -1.94 -2.63; Ti -3.13 0.84 1.30; N 0.61 -3.46 0.12; B 0.77 3.35 -0.86"}, "moving_most_across_the_top": "Ti, 3.0 Å from the guest", "at_the_end": {"neighbours": {"B": {"count": 1, "shortest_Å": 2.19, "mean_Å": 2.19}, "N": {"count": 3, "shortest_Å": 2.16, "mean_Å": 2.22}, "Ti": {"count": 8, "shortest_Å": 2.53, "mean_Å": 2.88}}, "charge_e": -0.15, "volume_Å³": 18.7, "moment_μB": 0.0}, "jump_Å": 2.37, "neighbours_left_behind": 6, "other_atoms_that_moved_over_1_Å": ["Ti 1.7", "N 1.3", "B 1.0"], "band": [[0.0, 0.0], [0.3, -0.01], [0.6, 0.27], [0.7, 0.28], [0.8, 0.28], [1.1, 0.81], [1.3, 1.18], [1.2, 0.8], [1.4, 0.9], [2.0, 0.69], [2.4, 0.54]], "band's_warnings": ["neb_end_point"], "other_bands'_tops_eV": ["1.85", "1.69 (unfinished)", "1.91 (unfinished)", "2.11 (unfinished)", "2.12 (unfinished)", "3.33 (unfinished)"], "moved_with_spin": false, "rise_in_the_cell's_pressure_from_start_to_top_GPa": -0.44}, "notes_on_the_results": {"doubts": ["The motion across the top is chiefly that of other atoms, so the barrier of the hopping atom's own step may differ."]}}, {"cell": 2, "solution_energy_eV": {"r²SCAN": 0.91, "PBEsol": 0.44, "RPBE": 0.9}, "barrier_eV": {"r²SCAN": 1.44, "PBEsol": 1.43, "RPBE": 1.34}, "top_over_the_element_eV": {"r²SCAN": 2.35, "PBEsol": 1.88, "RPBE": 2.24}, "end_over_start_eV": {"r²SCAN": 0.51, "PBEsol": 0.49, "RPBE": 0.46}, "log10_of_the_hop's_rate_per_s": {"100 °C": {"r²SCAN": -6.6, "PBEsol": -6.5, "RPBE": -5.3, "spread": 1.3}, "400 °C": {"r²SCAN": 2.4, "PBEsol": 2.4, "RPBE": 3.1, "spread": 0.7}}, "in_r²SCAN": {"start's_distance_from_the_void_Å": 1.7, "at_the_start": {"neighbours": {"B": {"count": 5, "shortest_Å": 2.16, "mean_Å": 2.32}, "N": {"count": 2, "shortest_Å": 2.1, "mean_Å": 2.15}, "Ti": {"count": 5, "shortest_Å": 2.54, "mean_Å": 2.79}}, "charge_e": 0.31, "volume_Å³": 15.9, "moment_μB": 0.0, "atoms_near": "N 1.81 0.53 0.91; B -0.57 -1.93 0.78; N -1.09 1.77 0.76; B 0.62 -2.10 -0.46; B -1.25 0.73 1.79; B -1.86 -1.48 -0.39; B -0.55 0.91 -2.26; Ti -2.28 0.84 -0.74; Ti 1.20 -1.06 1.97; Ti -0.35 -1.29 -2.33; Ti 0.67 1.98 1.77; N -1.10 2.25 -2.00; N -0.49 -2.30 2.24; N -3.20 -1.01 0.10; N 1.80 -1.22 -2.59; Ti 1.87 0.79 -2.78; N 2.40 2.10 -1.47; N -1.98 -2.50 -1.53"}, "host_atoms_displaced_over_1_Å_at_the_start": {"B": 2, "Ti": 1}, "rise_in_the_cell's_pressure_on_insertion_GPa": 1.59, "estimated_change_at_a_relaxed_volume_eV": {"solution_energy": -0.05, "barrier": 0.0}, "at_the_top": {"neighbours": {"B": {"count": 3, "shortest_Å": 2.13, "mean_Å": 2.33}, "N": {"count": 2, "shortest_Å": 1.92, "mean_Å": 2.16}, "Ti": {"count": 6, "shortest_Å": 2.65, "mean_Å": 2.86}}, "charge_e": 0.46, "volume_Å³": 16.9, "moment_μB": 0.0, "atoms_near": "N 0.96 0.50 1.58; B -0.15 -2.12 0.04; B -1.31 0.78 -1.73; N 1.35 1.83 -0.80; B -1.45 -1.78 1.09; Ti 1.08 0.67 -2.33; N 0.89 -1.37 -2.12; Ti -1.36 -1.49 -1.81; Ti 0.28 -1.10 2.51; Ti -2.85 0.64 -0.15; N -2.08 1.67 1.46; Ti -0.27 1.88 2.39; Ti 3.00 0.75 -0.10; N -1.92 2.11 -1.41; B 1.67 2.79 0.26; B -2.89 -1.70 0.07; B 0.83 -3.27 0.86; B -2.28 0.85 2.59; B -1.02 0.16 -3.40"}, "moving_most_across_the_top": "the guest", "at_the_end": {"neighbours": {"B": {"count": 3, "shortest_Å": 2.02, "mean_Å": 2.21}, "N": {"count": 3, "shortest_Å": 2.06, "mean_Å": 2.12}, "Ti": {"count": 8, "shortest_Å": 2.7, "mean_Å": 3.03}}, "charge_e": 0.59, "volume_Å³": 15.7, "moment_μB": 0.0}, "jump_Å": 2.34, "neighbours_left_behind": 7, "other_atoms_that_moved_over_1_Å": [], "band": [[0.0, 0.0], [0.2, 0.29], [0.7, 1.08], [1.1, 1.42], [1.4, 0.92], [1.5, 0.84], [1.8, 1.14], [2.2, 0.78], [2.3, 0.5]], "other_bands'_tops_eV": ["1.43", "1.44", "2.47 (unfinished)", "3.91 (unfinished)"], "moved_with_spin": false, "rise_in_the_cell's_pressure_from_start_to_top_GPa": 0.02}}, {"cell": 3, "doubts": ["Some of these results are doubtful; see the notes after them."], "solution_energy_eV": {"r²SCAN": -0.32, "PBEsol": -0.64, "RPBE": -0.26}, "barrier_eV": {"r²SCAN": 2.92, "PBEsol": 2.99, "RPBE": 2.87}, "top_over_the_element_eV": {"r²SCAN": 2.59, "PBEsol": 2.35, "RPBE": 2.61}, "end_over_start_eV": {"r²SCAN": 2.44, "PBEsol": 2.7, "RPBE": 2.54}, "log10_of_the_hop's_rate_per_s": {"100 °C": {"r²SCAN": -26.5, "PBEsol": -27.5, "RPBE": -25.9, "spread": 1.6}, "400 °C": {"r²SCAN": -8.7, "PBEsol": -9.2, "RPBE": -8.3, "spread": 0.9}}, "in_r²SCAN": {"start's_distance_from_the_void_Å": 0.2, "at_the_start": {"neighbours": {"B": {"count": 4, "shortest_Å": 2.09, "mean_Å": 2.23}, "N": {"count": 3, "shortest_Å": 2.1, "mean_Å": 2.13}, "Ti": {"count": 7, "shortest_Å": 2.74, "mean_Å": 2.85}}, "charge_e": 0.5, "volume_Å³": 14.2, "moment_μB": 0.0, "cell's_moment_μB": 0.7}, "host_atoms_displaced_over_1_Å_at_the_start": {"N": 2}, "rise_in_the_cell's_pressure_on_insertion_GPa": 1.32, "estimated_change_at_a_relaxed_volume_eV": {"solution_energy": -0.04, "barrier": -0.02}, "at_the_top": {"neighbours": {"B": {"count": 3, "shortest_Å": 2.2, "mean_Å": 2.36}, "N": {"count": 3, "shortest_Å": 1.97, "mean_Å": 2.15}, "Ti": {"count": 6, "shortest_Å": 2.45, "mean_Å": 2.77}}, "charge_e": 0.25, "volume_Å³": 16.3, "moment_μB": 0.0, "cell's_moment_μB": 0.6, "atoms_near": "N 1.54 -0.81 0.93; N -1.13 1.71 -0.14; B 1.88 0.69 0.91; B -1.03 -1.97 0.02; N -0.17 0.69 -2.32; Ti -2.32 0.05 0.78; Ti 1.54 1.33 -1.52; B -0.02 2.66 0.20; Ti 0.09 -1.71 2.22; Ti -0.07 1.47 2.44; Ti 1.29 -2.56 -0.43; Ti -2.02 1.39 -1.90; N 1.53 -1.76 -2.22; B -2.59 -1.80 -0.84; N -2.92 -0.45 -1.46; N 0.95 3.08 -0.77; N -2.09 1.62 2.34; B 3.39 1.04 -0.20"}, "moving_most_across_the_top": "N, 3.9 Å from the guest", "at_the_end": {"neighbours": {"B": {"count": 3, "shortest_Å": 2.22, "mean_Å": 2.4}, "N": {"count": 2, "shortest_Å": 1.93, "mean_Å": 1.98}, "Ti": {"count": 6, "shortest_Å": 2.52, "mean_Å": 2.77}}, "charge_e": 0.19, "volume_Å³": 16.8, "moment_μB": 0.0, "cell's_moment_μB": 0.8}, "jump_Å": 2.11, "neighbours_left_behind": 8, "other_atoms_that_moved_over_1_Å": ["B 2.4", "N 1.0"], "band": [[0.0, 0.0], [0.1, 0.26], [0.2, 0.94], [0.7, 2.31], [1.1, 2.6], [1.2, 2.49], [1.4, 2.71], [1.8, 2.81], [1.9, 2.98], [2.0, 2.64], [2.1, 2.53]], "other_bands'_tops_eV": ["3.83 (unfinished)", "4.11 (unfinished)", "4.47 (unfinished)"], "moved_with_spin": false, "rise_in_the_cell's_pressure_from_start_to_top_GPa": 0.29}, "notes_on_the_results": {"doubts": ["The motion across the top is chiefly that of other atoms, so the barrier of the hopping atom's own step may differ."]}}, {"cell": 3, "took_the_site_of_a_host_atom": "B", "doubts": ["Some of these results are doubtful; see the notes after them."], "solution_energy_eV": {"PBEsol": 0.22, "RPBE": 0.99}, "barrier_eV": {"r²SCAN": 2.45, "PBEsol": 2.77, "RPBE": 2.16}, "top_over_the_element_eV": {"r²SCAN": 3.33, "PBEsol": 2.99, "RPBE": 3.14}, "end_over_start_eV": {"r²SCAN": 2.22, "PBEsol": 2.53, "RPBE": 1.92}, "log10_of_the_hop's_rate_per_s": {"100 °C": {"r²SCAN": -20.2, "PBEsol": -24.5, "RPBE": -16.2, "spread": 8.3}, "400 °C": {"r²SCAN": -5.2, "PBEsol": -7.6, "RPBE": -3.0, "spread": 4.6}}, "host_settled_by_eV": {"r²SCAN": 0.52}, "in_r²SCAN": {"start's_distance_from_the_void_Å": 2.9, "at_the_start": {"neighbours": {"B": {"count": 3, "shortest_Å": 2.32, "mean_Å": 2.42}, "N": {"count": 4, "shortest_Å": 2.05, "mean_Å": 2.17}, "Ti": {"count": 5, "shortest_Å": 2.72, "mean_Å": 2.81}}, "charge_e": 0.7, "volume_Å³": 15.7, "moment_μB": 0.0}, "host_atoms_displaced_over_1_Å_at_the_start": {"B": 2, "N": 2, "Ti": 2}, "rise_in_the_cell's_pressure_on_insertion_GPa": 0.25, "estimated_change_at_a_relaxed_volume_eV": {"solution_energy": 0.01, "barrier": -0.03}, "at_the_top": {"neighbours": {"B": {"count": 2, "shortest_Å": 2.25, "mean_Å": 2.28}, "N": {"count": 3, "shortest_Å": 1.92, "mean_Å": 2.07}, "Ti": {"count": 5, "shortest_Å": 2.4, "mean_Å": 2.73}}, "charge_e": 0.3, "volume_Å³": 17.1, "moment_μB": 0.0}, "moving_most_across_the_top": "N, 1.9 Å from the guest", "at_the_end": {"neighbours": {"B": {"count": 2, "shortest_Å": 2.22, "mean_Å": 2.24}, "N": {"count": 3, "shortest_Å": 1.93, "mean_Å": 2.08}, "Ti": {"count": 5, "shortest_Å": 2.37, "mean_Å": 2.71}}, "charge_e": 0.3, "volume_Å³": 17.2, "moment_μB": 0.0}, "jump_Å": 2.28, "neighbours_left_behind": 8, "other_atoms_that_moved_over_1_Å": [], "band": [[0.0, 0.0], [0.3, 0.42], [0.5, 1.29], [0.5, 1.21], [0.7, 0.89], [1.1, 0.65], [1.5, 1.02], [1.9, 1.27], [1.9, 1.79], [2.2, 2.24], [2.3, 2.08]], "other_bands'_tops_eV": ["2.28", "2.28", "2.28", "2.57 (unfinished)", "3.15 (unfinished)"], "moved_with_spin": false, "rise_in_the_cell's_pressure_from_start_to_top_GPa": 1.87}, "notes_on_the_results": {"doubts": ["The host settled by 0.5 eV around this guest, so its cell is no longer quite the one that other guests met."]}}], "run_times": ["a search for paths on the learned potential PET-MAD-S 1.6 (121 atoms): 7,186 s on 16 vCPUs (AMD EPYC).", "r²SCAN relaxations and elastic bands in our DFT code, for a guest in a void, 21 runs (121 atoms): 27 to 127 s each on one H100.", "searches for saddles and their ends with a learned potential, and not DFT, 10 runs (121 atoms): 88 to 175 s each on one shared H100.", "searches for lower electronic states, and single points in r²SCAN, PBEsol and RPBE, in our DFT code, 8 runs (120 to 121 atoms): 27 to 142 s each on one H100.", "a search for paths on the learned potential PET-MAD-S 1.6, 3 runs (121 atoms): 1,352 to 3,702 s each on 4 vCPUs (AMD EPYC).", "r²SCAN relaxation of an element's crystal in our DFT code (2 atoms): 13 s on 8 vCPUs (AMD EPYC).", "PBEsol relaxation of an element's crystal in our DFT code (2 atoms): 9 s on 8 vCPUs (AMD EPYC).", "RPBE relaxation of an element's crystal in our DFT code (2 atoms): 10 s on 8 vCPUs (AMD EPYC).", "searches for lower electronic states, and single points in r²SCAN, PBEsol and RPBE, in our DFT code, 2 runs (120 atoms): 26 to 29 s each on one H200."]}